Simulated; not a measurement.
{"formula": "Rb3Pr2TbS6", "space_group": "C2/m", "property": "relaxed structure and formation energy", "method": {"name": "r²SCAN+rVV10", "program": "our DFT code"}, "notes": ["A learned potential took the relaxation's first steps, and DFT finished it. No distortion of lower symmetry was looked for, except any that an order of spins or orbitals brings, so the crystal may be unstable against one.", "The hull is built from a list of measured and predicted phases of these elements, in the same method. Most of those were relaxed by a learned potential and then loosely by DFT, which in a few left the potential's cell as it was.", "A label such as Rb1 counts that element's sites, in the structure's order.", "The formation energy is relative to bcc Rb, double hcp Pr, hcp Tb (taken without spin, though weak 5d moments would lower that metal by about 20 meV per atom in r²SCAN with 4f frozen) and orthorhombic S₈.", "Our list of phases has no other structure of this formula, so none was compared.", "Pr and Tb are calculated as trivalent, with their 4f electrons held in the core, so those moments and levels are left out. Their PAW files are pslibrary's, regenerated with an added f projector that was set by agreement with VASP.", "Holding 4f in the core leaves false steps in formation energy from one lanthanide to the next. The energy above the hull mostly cancels these steps. A frozen 4f shell overstates the lanthanides' contraction. In our r²SCAN tests against measured cells, insulators' volumes were typically 2% too large with Pr or Nd and 1 to 2% too small with Dy to Tm, against 0.5% too large with Y, La or Lu.", "The gap in r²SCAN+rVV10 is usually too narrow, but the 4f levels that are left out, above all Pr's and Tb's, can really lie inside a wide gap, and make the real one narrower still."], "structure": {"cell": {"a": 7.228, "b": 12.519, "c": 7.999, "beta": 107.54}, "sites": [["Rb", "2a", 0, 0, 0], ["Rb", "4g", 0, 0.3319, 0], ["Pr", "4h", 0, 0.1666, 0.5], ["Tb", "2d", 0, 0.5, 0.5], ["S", "4i", 0.2428, 0, 0.6992], ["S", "8j", 0.2283, 0.3381, 0.6991]], "relaxed_in": "r²SCAN+rVV10", "before_relaxation": {"source": "a calculated one from the Alexandria database", "space_group": "C2/m", "cell": {"a": 7.285, "b": 12.617, "c": 8.093, "beta": 107.47}, "sites": [["Rb", "2a", 0, 0, 0], ["Rb", "4g", 0, 0.3323, 0], ["Pr", "4h", 0, 0.1666, 0.5], ["Tb", "2d", 0, 0.5, 0.5], ["S", "4i", 0.2411, 0, 0.6964], ["S", "8j", 0.2276, 0.3378, 0.6962]]}}, "values": {"formation_energy_eV_per_atom": -2.134, "energy_above_hull_meV_per_atom": 4, "band_gap_eV": 2.54, "gap_is_direct": false, "least_direct_gap_eV": 2.82, "density_g_per_cm3": 4.28, "volume_Å3_per_atom": 28.76, "magnetic_order_without_4f_moments": "none", "dimensions_of_bonding": 3, "is_polar": false, "nearest_neighbours_Å": {"Tb–S": 2.79, "Pr–S": 2.88, "Rb–S": 3.3}, "neighbours": {"Rb1": "6 S (4 at 3.30 and 2 at 3.38 Å) [RbS₆ octahedron, angles 76 to 104°]", "Rb2": "6 S (2 at 3.30, 2 at 3.31 and 2 at 3.37 Å) [RbS₆ octahedron, angles 76 to 103°]", "Pr": "6 S at 2.88 Å [PrS₆ octahedron, angles 84 to 95°]", "Tb": "6 S at 2.79 Å [TbS₆ octahedron, angles 87 to 93°]", "S1": "1 Tb at 2.79 Å, 2 Pr at 2.88 Å and 3 Rb (2 at 3.31 and 1 at 3.38 Å)", "S2": "1 Tb at 2.79 Å, 2 Pr at 2.88 Å and 3 Rb (2 at 3.30 and 1 at 3.37 Å)"}, "lowest_mixture_of_other_formulas": [{"formula": "RbPrS2", "space_group": "R-3m", "share_of_atoms": 0.667, "formation_energy_eV_per_atom": -2.118, "structure_is_from": "the Materials Project"}, {"formula": "RbTbS2", "space_group": "R-3m", "share_of_atoms": 0.333, "formation_energy_eV_per_atom": -2.179, "structure_is_from": "the Materials Project"}], "energy_above_that_mixture_meV_per_atom": 4}, "notes_on_the_results": {"notes": ["Through its 6 S, Pr shares edges with 3 Pr and 3 Tb. Through its 6 S, Tb shares edges with 6 Pr. That count leaves out Rb.", "No moments survive from a start with parallel spins.", "The band gap is indirect, from Γ to the zone-boundary point k = (0, 1, 0). The least direct gap lies at the zone-boundary point k = (0.5, 0.5, −0.5). Here k is in the reciprocal axes of the conventional cell."], "on_the_method": {"known_error": "On compounds with a large volume per atom in our tests, it missed measured formation enthalpies by 0.06 eV per atom and volumes by 1.7% on average. Its competing phases and elements may have used any of our builds. Put on one zero, their energies agreed within 0.13 meV per atom in nine of ten, but about one magnetic run in fifty ended in another state."}}, "run_times": {"relaxation_and_ground_state": ["The learned potential PET-OMat, first guess at the structure, which DFT may not use (12 atoms): 14 s on 4 vCPUs (AMD EPYC).", "Our DFT code, r²SCAN+rVV10 single point (12 atoms, 30 k-points, spin-polarised): 28 s on 4 vCPUs (Intel Xeon).", "Our DFT code, r²SCAN+rVV10 single point (12 atoms, 5×5×5 k-mesh): 12 s on 16 vCPUs (Intel Xeon).", "Our DFT code, r²SCAN+rVV10 relaxation (12 atoms, 30 k-points, 4 steps): 18 s on 16 vCPUs (Intel Xeon).", "Our DFT code, r²SCAN+rVV10 single point with band energies, 3 runs (12 atoms, 30 k-points): from 13 s (bands at 69 k-points) to 17 s (bands at 47 k-points) on 16 vCPUs (Intel Xeon), summing to 44 s.", "Together these used 23 vCPU-minutes."]}}